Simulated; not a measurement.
{"formula": "Zr8C3Sb2N3", "space_group": "P-3m1", "property": "plasma frequency and Fermi velocity", "method": {"name": "r²SCAN", "program": "The DFT code and BoltzTraP2 26.3.1", "known_error": "In our tests on 28 metals, its plasma frequencies missed the measured ones by 13% in the median and were mostly too high, most of all in the magnets Fe and FeSn, at 1.7 and 2.6 times the measured."}, "notes": ["BoltzTraP2 interpolated the bands from 2084 irreducible k-points. The sums over the Fermi surface are at 300 K, without spin–orbit coupling. The plasma frequency is Drude's, unscreened. All electrons are taken to have one mean free path λ, which isn't calculated. Correlations that make electrons heavier are left out."], "values": {"plasma_frequency_eV": 3.78, "rms_fermi_velocity_1e5_m_per_s": 4.42, "resistivity_times_mean_free_path_1e-16_ohm_m2": 16.9, "lowest_plasma_frequency_eV": 2.44, "highest_plasma_frequency_eV": 4.3, "resistivity_times_mean_free_path_along_best_axis_1e-16_ohm_m2": 13.2, "resistivity_times_mean_free_path_along_worst_axis_1e-16_ohm_m2": 38.5}, "structure": {"cell": {"a": 3.359, "c": 24.614}, "sites": [["Zr", "2c", 0, 0, 0.1599], ["Zr", "2c", 0, 0, 0.3461], ["Zr", "2d", "1/3", "2/3", 0.0534], ["Zr", "2d", "1/3", "2/3", 0.4459], ["C", "1a", 0, 0, 0], ["C", "2d", "1/3", "2/3", 0.8879], ["Sb", "2d", "1/3", "2/3", 0.2535], ["N", "1b", 0, 0, 0.5], ["N", "2d", "1/3", "2/3", 0.6039]], "relaxed_in": "r²SCAN", "starting_structure": "a calculated one from the Open Quantum Materials Database"}, "ground_state": {"method": "r²SCAN", "program": "dft", "energy_above_hull_meV_per_atom": 101, "magnetic_order": "none"}, "notes_on_the_results": {"notes": ["The plasma frequency is 4.30 eV in the ab plane and 2.44 along c, with a root mean square of 3.78. On their own k-mesh, these sums have 0.42 states per eV and atom at the Fermi level.", "The resistivity times λ is 13.2 × 10⁻¹⁶ Ω m² in the ab plane and 38.5 along c, with a harmonic mean of 16.9."]}, "run_times": {"this_property": ["r²SCAN single point with band energies, 10 runs (16 atoms, 225 k-points): from 7 s (bands at 48 k-points) to 41 s (bands at 1,042 k-points) on 16 vCPUs, summing to 4.6 min.", "BoltzTraP2, band interpolation and Boltzmann transport, 5 runs (16 atoms, 10 bands): from 5 s (48 irreducible k-points) to 28 s (2,084 irreducible k-points) on 4 vCPUs (AMD EPYC), summing to 53 s.", "Together these used 77 vCPU-minutes."]}}